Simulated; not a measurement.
{"formula": "CaHfWO6", "space_group": "P-31c", "property": "band gap", "method": {"name": "HSE06, without phonons or spin–orbit coupling, but for the values that name the coupling", "program": "dft"}, "notes": ["The change that spin–orbit coupling makes to the gap is from HSE06 made self-consistent with it."], "values": {"band_gap_eV": 4.99, "gap_type": "indirect", "valence_top_at": "M", "conduction_bottom_at": "Γ", "least_direct_gap_eV": 5.03, "least_direct_gap_at": "Γ", "band_gap_with_spin_orbit_eV": 4.91, "gap_type_with_spin_orbit": "indirect, but nearly direct", "least_direct_gap_with_spin_orbit_eV": 4.92}, "structure": {"cell": {"a": 5.313, "c": 9.839}, "sites": [["Ca", "2b", 0, 0, 0], ["Hf", "2c", "1/3", "2/3", 0.25], ["W", "2d", "2/3", "1/3", 0.25], ["O", "12i", 0.0215, 0.3786, 0.6412]], "relaxed_in": "r²SCAN", "starting_structure": "a calculated one from the Alexandria database"}, "ground_state": {"method": "r²SCAN", "program": "dft", "energy_above_hull_meV_per_atom": 106, "band_gap_eV": 3.89, "band_gap_with_spin_orbit_eV": 3.8, "magnetic_order": "none"}, "notes_on_the_results": {"on_the_method": {"known_error": "In our tests on 35 oxides of early transition metals to which it gave over 4 eV, HSE06's gap was always wider than the measured one, mostly an edge of absorption, by 1.0 eV on average."}}, "run_times": {"this_property": ["HSE06 single point (18 atoms, 32 k-points): 16 s on 16 vCPUs (AMD EPYC).", "HSE06+SOC single point (18 atoms, 32 k-points): 3.2 min on 16 vCPUs (AMD EPYC).", "Together these used 55 vCPU-minutes."]}}